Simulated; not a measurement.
{"formula": "MnV2TeO7", "space_group": "P-1", "property": "vacancy", "of": {"defect": "O vacancy", "site": ["O", "2i", 0.2888, 0.7251, 0.9417], "charge": 0}, "method": {"name": "r²SCAN+U (U = 1.7 eV on Mn and 1 eV on V) supercell, relaxed in a fixed cell", "program": "dft", "known_error": ""}, "notes": ["It is in a ferromagnetic supercell of 88 atoms that repeats every 10.8 Å.", "With a U, the energy of elemental O has a shift that is fitted to measured formation enthalpies.", "In the compound the chemical potential of O is at most its element's, and wherever it is lower, the vacancy costs less by as much.", "Only the neutral defect was calculated, though in a crystal with a gap a charged one may cost less.", "An element's sites are numbered in the order in which the structure lists them.", "The values leave out spin–orbit coupling.", "The remaining notes are on the crystal's structure and ground state.", "In our tests on oxides, the gap in r²SCAN with a U missed measured ones by 0.5 eV on average, and was about as often too wide as too narrow.", "r²SCAN+U can choose the wrong magnetic order, or give one to a crystal that really has none."], "caution": "Some of these results are doubtful; see the notes after them.", "values": {"formation_energy_with_its_atom_put_in_its_element_eV": 3.22, "element_as": "O₂'s fitted energy", "change_of_net_moment_muB": 0.0}, "structure": {"cell": {"a": 6.71, "b": 6.906, "c": 7.843, "alpha": 94.22, "beta": 113.66, "gamma": 114.83}, "sites": [["Mn", "2i", 0.0573, 0.4322, 0.3213], ["V", "2i", 0.0081, 0.0671, 0.8268], ["V", "2i", 0.4737, 0.6129, 0.8306], ["Te", "2i", 0.4452, 0.8088, 0.2143], ["O", "2i", 0.0529, 0.1317, 0.3474], ["O", "2i", 0.1542, 0.7568, 0.2463], ["O", "2i", 0.2345, 0.0911, 0.0852], ["O", "2i", 0.2509, 0.595, 0.6173], ["O", "2i", 0.2888, 0.7251, 0.9417], ["O", "2i", 0.3224, 0.3181, 0.8667], ["O", "2i", 0.3538, 0.5147, 0.2457]], "relaxed_in": "r²SCAN+U (U = 1.7 eV on Mn and 1 eV on V)", "starting_structure": "a measured one from the Crystallography Open Database"}, "ground_state": {"method": "r²SCAN+U", "program": "dft", "energy_above_hull_meV_per_atom": 0, "magnetic_order": "ferromagnetic"}, "notes_on_the_results": {"notes": ["Of the sites that DFT relaxed, the cheapest is O5.", "Relaxing moves the nearest atoms: 1 Te by 0.30 Å inwards; 1 V by 0.12 Å outwards; 1 Mn by 0.01 Å inwards.", "The crystal's gap in r²SCAN+U is 1.38 eV, and the vacancy leaves no level deep in it, and no free electrons or holes. Its filled levels lie up to about 0.2 eV above the valence band, so any electrons that it frees lie there or lower.", "Taken as a simple anion's, the vacancy frees two electrons. A U can hold them on single atoms, so relaxations were started with them on chosen atoms, and with none chosen. In the lowest, no single atom with a U takes up much of them. Every start ended in that state. Other placements may be lower.", "A learned potential (PET-OMat) gave DFT its first guesses, and found no other low minimum by pushing the atoms around this vacancy. Also relaxed: O7, 0.67 eV higher (its largest move is Te's 0.33 Å); O2, 0.80 eV higher (its largest move is Te's 0.44 Å and its shortest new contact is Te–V at 2.95 Å); O4, 1.18 eV higher (its largest move is O's 0.37 Å and its highest filled level lies about 0.8 eV above the valence band). Further sites were relaxed only with that potential, which puts O1, O6 and O3 higher, though it can misrank them."]}, "run_times": {"this_property": ["The learned potential PET-OMat, relaxations of a supercell with a vacancy (87 atoms, 7 defect positions): 1.8 min on 16 vCPUs (AMD EPYC).", "r²SCAN+U single point, 7 runs (spin-polarised): from 13 s (22 atoms, 32 k-points) to 2.3 min (87 atoms, 8 k-points) on 16 vCPUs, summing to 7.5 min.", "r²SCAN+U relaxation in a fixed cell, 14 runs (8 k-points, spin-polarised): from 87 s (88 atoms, 5 steps) to 4.0 min (87 atoms, 8 steps) on 16 vCPUs, summing to 34 min.", "Together these used 12 vCPU-hours.", "Its runs, timed or not, include those on the perfect crystal, but not any shared ones behind its element's energy."]}}